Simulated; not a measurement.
{"formula": "YAl2Sn2", "space_group": "Cmcm", "property": "Mössbauer parameters", "of": {"nucleus": "119Sn"}, "method": {"name": "r²SCAN", "program": "dft", "known_error": "In our tests its isomer shifts missed 27 measured ones by 0.12 mm/s on average, and its splittings were typically a quarter off, and too large for tin(II)."}, "notes": ["The parameters are for atoms at rest. Velocities are for the γ ray of 23.87 keV. The splitting has the sign of eQVzz, for the excited level's tabulated quadrupole moment Q of −132 mb (Stone, IAEA, INDC(NDS)-0833, 2021). A site's number counts its element's sites in the structure's order.", "The isomer shift is against CaSnO₃ or SnO₂, from the density at the nucleus by a straight line that is fitted to the measured shifts of 27 sites. How well it ranks similar crystals hasn't been tested.", "Spin–orbit coupling is left out, which can move the gradients at and beside Sn. In our tests it moved some heavy elements' by next to nothing, and Bi's in Bi₂Se₃ by over half."], "structure": {"cell": {"a": 4.364, "b": 23.136, "c": 4.391}, "sites": [["Y", "4c", 0, 0.1417, 0.25], ["Al", "4c", 0, 0.5377, 0.25], ["Al", "4c", 0, 0.9652, 0.25], ["Sn", "4c", 0, 0.3755, 0.25], ["Sn", "4c", 0, 0.7499, 0.25]], "relaxed_in": "r²SCAN", "starting_structure": "a calculated one from the Alexandria database"}, "values": {"sites": {"Sn1": {"isomer_shift_mm_per_s": 2.2, "quadrupole_splitting_mm_per_s": -1.49, "Vzz_1e21_V_per_m2": 17.9, "asymmetry": 0.08, "Vzz_axis": "along b"}, "Sn2": {"isomer_shift_mm_per_s": 2.3, "quadrupole_splitting_mm_per_s": 0.68, "Vzz_1e21_V_per_m2": -8.24, "asymmetry": 0.1, "Vzz_axis": "along b"}}, "mean_isomer_shift_mm_per_s": 2.25}, "ground_state": {"method": "r²SCAN", "program": "dft", "energy_above_hull_meV_per_atom": 95, "magnetic_order": "none"}, "notes_on_the_results": {"notes": ["By Löwdin's projections, Sn1's valence shell holds 1.38 s and 2.69 p electrons, of which the p orbital along the axis of Vzz holds 0.77 electrons, and the two across it 0.96 each on average; Sn2's valence shell holds 1.47 s and 2.61 p electrons, of which the p orbital along the axis of Vzz holds 0.96 electrons, and the two across it 0.82 each on average. These counts move charge from anions to cations, so they compare only between sites with like neighbours, and to about 0.03 electron. In our tests an imbalance of under 0.2 electron followed the gradient poorly. In a few test crystals an s electron was worth about +3.6 mm/s of shift, and a p electron −0.4."]}, "run_times": {"this_property": ["r²SCAN single point with electric field gradients, 2 runs (10 atoms): 10 s (880 k-points) and 17 s (1,980 k-points) on 16 vCPUs (AMD EPYC).", "r²SCAN single point (10 atoms, 480 k-points): 35 s on 4 vCPUs (Intel Xeon).", "Together these used 9.5 vCPU-minutes."]}}